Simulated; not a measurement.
{"formula": "YMnAlO5", "space_group": "Pbam", "property": "band gap and magnetic moments under pressure", "method": {"name": "r²SCAN+U (U = 1.7 eV on Mn), from cells of slightly less and more volume with the shape and atoms relaxed, at 0 K", "program": "dft", "known_error": "In our tests of r²SCAN on nine mostly stiff crystals without moments, the gap's dE/d ln V was on average 1.0 eV from the measured one and its dE/dP 7 meV per GPa, though a soft crystal's error per GPa can be many times that, and those tests say nothing of a magnet's slopes."}, "notes": ["The remaining notes are on the crystal's structure and ground state.", "In our tests on oxides, the gap in r²SCAN with a U missed measured ones by 0.5 eV on average, and was about as often too wide as too narrow.", "r²SCAN+U can choose the wrong magnetic order, or give one to a crystal that really has none."], "structure": {"cell": {"a": 7.208, "b": 8.365, "c": 5.587}, "sites": [["Y", "4g", 0.1339, 0.331, 0], ["Mn", "4e", 0, 0, 0.2551], ["Al", "4h", 0.1067, 0.6419, 0.5], ["O", "4f", 0, 0.5, 0.2797], ["O", "4g", 0.1614, 0.0557, 0], ["O", "4h", 0.1587, 0.0704, 0.5], ["O", "8i", 0.1041, 0.791, 0.2521]], "relaxed_in": "r²SCAN+U (U = 1.7 eV on Mn)", "starting_structure": "a guess, made by putting other elements into another crystal's structure, and relaxing or resizing it with learned potentials"}, "values": {"gap_slope_with_pressure_meV_per_GPa": 22.5, "gap_slope_with_log_volume_eV": -4.36, "least_direct_gap_slope_with_log_volume_eV": -4.14, "log_moment_slope_with_log_volume": 0.38, "hydrostatic_bulk_modulus_GPa": 194}, "ground_state": {"method": "r²SCAN+U", "program": "dft", "energy_above_hull_meV_per_atom": 0, "band_gap_eV": 2.63, "magnetic_order": "antiferromagnetic"}, "notes_on_the_results": {"notes": ["With 2% less and more volume (steps of 0.02 in ln V), and the shape and atoms relaxed, in the same magnetic order, the pressure changes by +4.02 and −3.72 GPa, which is a bulk modulus of 194 GPa. Each 1% of volume changes a by 0.47%, b by 0.26% and c by 0.27%.", "The r²SCAN+U gap changes by +86 meV when squeezed and by −88 meV when stretched, so dE/d ln V is −4.36 eV and dE/dP is 22.5 meV per GPa.", "The least direct gap changes by +81 meV when squeezed and by −84 meV when stretched, so its dE/d ln V is −4.14 eV and its dE/dP is 21.4 meV per GPa.", "The integral of the spin density's size, which is 0.41 μB per atom, changes by −0.73% when squeezed and by +0.78% when stretched, so d ln m/d ln V is 0.38."]}, "run_times": {"this_property": ["r²SCAN+U relaxation in a fixed cell, 6 runs (64 atoms, 75 k-points, spin-polarised): from 2.0 min (2 steps) to 4.1 min (5 steps) on 16 vCPUs (AMD EPYC), summing to 18 min.", "r²SCAN+U single point with band energies, 3 runs (64 atoms, 75 k-points, spin-polarised): from 77 s (bands at 22 k-points) to 1.7 min (bands at 34 k-points) on 16 vCPUs (AMD EPYC), summing to 4.5 min.", "Together these used 6.0 vCPU-hours."]}}